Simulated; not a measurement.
{"series": "A molecule breaks one of a surface atom's bonds (the etchant: PF₅; the proton's relay: none; the surface: β-Si₃N₄(0001) with 6.0 NH₂ and 6.0 NH per nm²; the site: 1; the atom's end groups at first: F; the kind of bond: one to the solid; the earlier steps' gas: HF)", "what_changes": "the number of earlier steps on that atom", "about": "These values are gathered from the members' own records, and the series may have further members that aren't given here. A pair of members is compared in the methods that have both. The methods disagree on it if two put it in opposite orders, each by more than any stated margin, and it's otherwise too close to tell if one is within that margin. Signs are counted likewise. A percentage is null where the mean size is within the margin. Agreement between methods doesn't show that they're right.", "quantities": [{"quantity": "the adsorption energy, in eV", "methods_and_checks": [{"for": ["0, (*N)₂(*NH)SiF, bond to *NH (a back bond)"], "about": "Plane-wave PAW DFT on slabs in VASP 6.6.1, with no zero-point terms. A learned potential proposed the structures, r²SCAN+rVV10 converged them, and any other method is a single point on those. Where 17 saddles from the same search were set against experiments, mostly for small molecules on silicon and metals, r²SCAN+rVV10's energy from the gas was off by 0.38 eV on average (70% of their mean size), and too low in 16. Against seven measured activation energies of eliminations from silanes, halodisilanes and germanes in the gas, r²SCAN+rVV10 with zero-point terms was off by 0.18 eV on average (8%), and missed our mark on the changes between like reactions (0.28 eV off, or about 100% of their mean size). On those molecules ωB97M-V (7%) and CCSD(T) (5%) met our marks. The highest step of one atom's removal didn't predict the measured activation energies of eight whole etches of Si and SiO₂, and missed our mark. Three of those, all by halogens or their atoms, had a stage for which no path to a stable product was found, and the other five were off by 0.8 eV on average (about 80%). These checks, and any counts of repeated searches, are from calculations in our DFT code, another code. The quickest 26 of 28 steps that were searched afresh in both codes had the same sort of outcome, though in one a search found only a part of the path. Their r²SCAN+rVV10 barriers and other energies differed by a mean 0.018 eV (under 2%), and by at most 0.05 eV but for two reaction energies (0.13 and 0.28 eV), whose searches probably found different products. The other 2 weren't compared. RPBE has no dispersion term, so can put a state that dispersion binds, as it does a large adsorbed molecule, far too high. The methods' agreement is therefore also counted without it. A value “on a cluster” is a hybrid's on the slab, corrected to the named method on a cluster that is cut from it, and so isn't independent of that hybrid's."}, {"for": ["1, (*N)₂SiF₂, bond to *N (a back bond)"], "about": "Plane-wave PAW DFT on slabs in VASP 6.6.1, with no zero-point terms. A learned potential proposed the structures, r²SCAN+rVV10 converged them, and any other method is a single point on those. Where 17 saddles from the same search were set against experiments, mostly for small molecules on silicon and metals, r²SCAN+rVV10's energy from the gas was off by 0.38 eV on average (70% of their mean size), and too low in 16. Against seven measured activation energies of eliminations from silanes, halodisilanes and germanes in the gas, r²SCAN+rVV10 with zero-point terms was off by 0.18 eV on average (8%), and missed our mark on the changes between like reactions (0.28 eV off, or about 100% of their mean size). On those molecules ωB97M-V (7%) and CCSD(T) (5%) met our marks. The highest step of one atom's removal didn't predict the measured activation energies of eight whole etches of Si and SiO₂, and missed our mark. Three of those, all by halogens or their atoms, had a stage for which no path to a stable product was found, and the other five were off by 0.8 eV on average (about 80%). These checks, and any counts of repeated searches, are from calculations in our DFT code, another code. The quickest 26 of 28 steps that were searched afresh in both codes had the same sort of outcome, though in one a search found only a part of the path. Their r²SCAN+rVV10 barriers and other energies differed by a mean 0.018 eV (under 2%), and by at most 0.05 eV but for two reaction energies (0.13 and 0.28 eV), whose searches probably found different products. The other 2 weren't compared. RPBE has no dispersion term, so can put a state that dispersion binds, as it does a large adsorbed molecule, far too high. The methods' agreement is therefore also counted without it."}], "members": [{"member": "0, (*N)₂(*NH)SiF, bond to *NH (a back bond)", "note": "Its own record lists a doubt. The bond may stay as a dative one, so this is an addition across it. Its path starts after some of the surface's atoms have changed their bonds, whose barrier wasn't calculated. Its path starts from an adduct with the surface, whose forming wasn't followed.", "r²SCAN+rVV10": -0.52, "HSE06-D3(BJ)": -0.43, "rev-vdW-DF2": -0.4, "RPBE": 0.25, "ωB97M-V on a cluster": -0.48}, {"member": "1, (*N)₂SiF₂, bond to *N (a back bond)", "note": "Its own record lists a doubt.", "r²SCAN+rVV10": -0.21, "HSE06-D3(BJ)": -0.18, "rev-vdW-DF2": -0.15, "RPBE": 0.18}], "agreement": {"margin": 0.03, "all methods but RPBE and ωB97M-V on a cluster": {"on_each_member's_sign": {"agree": 2, "disagree": 0}, "on_each_pair's_order": {"agree": 1, "disagree": 0}}, "all methods": {"on_each_member's_sign": {"agree": 0, "disagree": 2}, "on_each_pair's_order": {"agree": 0, "disagree": 1}}, "HSE06-D3(BJ) against r²SCAN+rVV10": {"on_each_member's_sign": {"agree": 2, "disagree": 0}, "on_each_pair's_order": {"agree": 1, "disagree": 0}, "mean_difference": 0.06, "mean_absolute_difference_as_percent_of_the_mean_size": 16.4, "mean_absolute_difference_in_changes_between_members_as_percent_of_their_mean_size": 19.4}, "rev-vdW-DF2 against r²SCAN+rVV10": {"on_each_member's_sign": {"agree": 2, "disagree": 0}, "on_each_pair's_order": {"agree": 1, "disagree": 0}, "mean_difference": 0.09, "mean_absolute_difference_as_percent_of_the_mean_size": 24.7, "mean_absolute_difference_in_changes_between_members_as_percent_of_their_mean_size": 19.4}, "RPBE against r²SCAN+rVV10": {"on_each_member's_sign": {"agree": 0, "disagree": 2}, "on_each_pair's_order": {"agree": 0, "disagree": 1}, "mean_difference": 0.58, "mean_absolute_difference_as_percent_of_the_mean_size": 158.9, "mean_absolute_difference_in_changes_between_members_as_percent_of_their_mean_size": 122.6}}}]}